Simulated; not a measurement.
{"formula": "La3CuSnS7", "space_group": "P6_3", "property": "quasiparticle band gap", "method": {"name": "G₀W₀ from r²SCAN with the DFT code's correction for the incomplete basis and the self-energy's off-diagonal terms, without phonons or spin–orbit coupling, but for the values that name the coupling", "program": "The DFT code, with the basis correction and the off-diagonal terms from", "known_error": "In our tests on 40 compounds of Cu, G₀W₀ from r²SCAN with the basis correction and the self-energy's diagonal alone missed 26 measured band gaps by 0.3 eV on average (by 14% in the median) and by 0.8 at worst, and was too wide in 6 and too narrow in 20. It lay from 0.19 eV below to 0.78 eV above the 14 measured optical gaps, which excitons can lower, and differed from them by 7% in the median. Spin–orbit coupling was included in those tests."}, "notes": ["For the gap with spin–orbit coupling, each band edge is moved as the coupling moves it in r²SCAN.", "Excitons absorb light below this gap: by some tens of meV in a covalent semiconductor, by up to several tenths of an eV in an oxide, and by 1 to 4 eV where molecular ions or separate groups, such as NO₂⁻ or VO₄³⁻, hold them.", "Coordinates of k are in the reciprocal axes of the conventional cell."], "structure": {"cell": {"a": 10.334, "c": 6.137}, "sites": [["La", "6c", 0.1352, 0.3569, 0], ["Cu", "2a", 0, 0, 0.0492], ["Sn", "2b", "1/3", "2/3", 0.4246], ["S", "2b", "1/3", "2/3", 0.8091], ["S", "6c", 0.0917, 0.5743, 0.2602], ["S", "6c", 0.0962, 0.2489, 0.5345]], "relaxed_in": "r²SCAN", "starting_structure": "a calculated one from the Materials Project"}, "values": {"band_gap_eV": 3.09, "gap_type": "direct", "valence_top_at": "near k = (0, 0, 0.29)", "conduction_bottom_at": "near k = (0, 0, 0.29)", "least_direct_gap_eV": 3.09, "numerical_error_eV": 0.25, "quasiparticle_weight_at_valence_top": 0.74, "quasiparticle_weight_at_conduction_bottom": 0.78, "gap_between_the_same_states_in_r²SCAN_eV": 2.13, "gap_between_the_same_states_with_bare_exchange_eV": 11.0, "band_gap_with_spin_orbit_eV": 3.07, "gap_type_with_spin_orbit": "direct, or nearly so", "least_direct_gap_with_spin_orbit_eV": 3.07}, "ground_state": {"method": "r²SCAN", "program": "dft", "energy_above_hull_meV_per_atom": 0, "band_gap_eV": 2.11, "band_gap_with_spin_orbit_eV": 2.09, "magnetic_order": "none"}, "notes_on_the_results": {"notes": ["On 12 k-points, with the screening and the empty bands cut off at 100 eV, G₀W₀'s gap is an unconverged 3.07 eV between the two states that form the edges with the basis correction, but before the bands mix. Extrapolating the mesh, from 2 and 12 points, changes that by 0.00 eV. The DFT code's own correction for the incomplete basis, taken from two further runs on that finer mesh, one without it and one with it and with the program's own choice of bands and screening cutoff, changes it by +0.15 eV. The self-energy's off-diagonal terms, which let the bands mix, are from one more run on that mesh, with more bands, and change the gap by −0.13 eV. An edge lies between the mesh's points, where the correction is interpolated. The numerical error is about ±0.25 eV, mostly from the basis. The basis's share of that error isn't measured for this crystal, but is taken as 40% of the correction, and at least 0.25 eV. That of the mixing is taken as 1% of the gap.", "r²SCAN can mix the empty f levels of La with the d levels, which the off-diagonal terms can undo.", "The weights Z, the gaps between the same states and any remark on the bands' order are for the states before they mix.", "The compact d and f levels of Cu and La converge very slowly with the basis in GW, so where they form a band edge, the gap rests on the DFT code's correction for that basis, and may be off by a few tenths of an eV.", "Spin–orbit coupling changes r²SCAN's gap by under 0.02 eV.", "The quasiparticle equation is linearised, but for the off-diagonal terms' effect, which is the difference between its roots with and without them. The weights Z are from the runs without the basis correction.", "The DFT code gives the quasiparticle levels and their correction for the basis, and our own scripts extrapolate them in k-points and interpolate them onto a denser mesh of k-points."]}, "run_times": {"this_property": ["G₀W₀@r²SCAN quasiparticle energies with their ground state (24 atoms, 2 k-points, 1,397 bands, 100 eV screening cutoff): 2.1 min on 4 vCPUs (Intel Xeon).", "G₀W₀@r²SCAN quasiparticle energies with their ground state (24 atoms, 12 k-points, 1,397 bands, 100 eV screening cutoff): 5.1 min on 16 vCPUs (Intel Xeon).", "r²SCAN single point with band energies, 2 runs (24 atoms, 36 k-points): 38 s (bands at 1 k-point) and 49 s (bands at 4 k-points) on 4 vCPUs (Intel Xeon).", "G₀W₀@r²SCAN quasiparticle energies without the basis correction, with their ground state (24 atoms, 12 k-points, 1,397 bands, 100 eV screening cutoff): 4.7 min on 16 vCPUs (Intel Xeon).", "G₀W₀@r²SCAN quasiparticle energies with the basis correction, with their ground state (24 atoms, 12 k-points, 887 bands, 100 eV screening cutoff): 3.3 min on 16 vCPUs (Intel Xeon).", "G₀W₀@r²SCAN quasiparticle energies with the basis correction and off-diagonal terms, with their ground state (24 atoms, 12 k-points, 1,054 bands, 100 eV screening cutoff): 14 min on 16 vCPUs (Intel Xeon).", "r²SCAN+SOC single point with band energies (24 atoms, 36 k-points, with a search for the band edges over many further k-points): 1.9 min on 16 vCPUs (Intel Xeon).", "Together these used 7.9 vCPU-hours."]}}